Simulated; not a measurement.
{"formula": "Sr2Pt4CuSb3", "space_group": "P-4m2", "property": "plasma frequency and Fermi velocity", "method": {"name": "r²SCAN", "program": "The DFT code and BoltzTraP2 26.3.1", "known_error": "In our tests on 28 metals, its plasma frequencies missed the measured ones by 13% in the median and were mostly too high, most of all in the magnets Fe and FeSn, at 1.7 and 2.6 times the measured."}, "notes": ["BoltzTraP2 interpolated the bands from 600 irreducible k-points. The sums over the Fermi surface are at 300 K, without spin–orbit coupling. The plasma frequency is Drude's, unscreened. All electrons are taken to have one mean free path λ, which isn't calculated. Correlations that make electrons heavier are left out."], "values": {"plasma_frequency_eV": 4.18, "rms_fermi_velocity_1e5_m_per_s": 6.23, "resistivity_times_mean_free_path_1e-16_ohm_m2": 18.1, "lowest_plasma_frequency_eV": 3.09, "highest_plasma_frequency_eV": 4.63, "resistivity_times_mean_free_path_along_best_axis_1e-16_ohm_m2": 14.6, "resistivity_times_mean_free_path_along_worst_axis_1e-16_ohm_m2": 34.1}, "structure": {"cell": {"a": 4.595, "c": 10.443}, "sites": [["Sr", "2g", 0, 0.5, 0.2557], ["Pt", "1a", 0, 0, 0], ["Pt", "1b", 0.5, 0.5, 0], ["Pt", "2g", 0, 0.5, 0.6189], ["Cu", "1c", 0.5, 0.5, 0.5], ["Sb", "1d", 0, 0, 0.5], ["Sb", "2g", 0, 0.5, 0.8682]], "relaxed_in": "r²SCAN", "starting_structure": "a calculated one from the Alexandria database"}, "ground_state": {"method": "r²SCAN", "program": "dft", "energy_above_hull_meV_per_atom": 5, "magnetic_order": "none"}, "notes_on_the_results": {"notes": ["The plasma frequency is 4.63 eV in the ab plane and 3.09 along c, with a root mean square of 4.18. On their own k-mesh, these sums have 0.38 states per eV and atom at the Fermi level.", "The resistivity times λ is 14.6 × 10⁻¹⁶ Ω m² in the ab plane and 34.1 along c, with a harmonic mean of 18.1."]}, "run_times": {"this_property": ["r²SCAN single point with band energies (10 atoms, 196 k-points, bands at 42 k-points): 34 s on 4 vCPUs (AMD EPYC).", "r²SCAN single point with band energies, 6 runs (10 atoms, 196 k-points): from 15 s (bands at 105 k-points) to 41 s (bands at 320 k-points) on 16 vCPUs (AMD EPYC), summing to 3.1 min.", "BoltzTraP2, band interpolation and Boltzmann transport, 4 runs (10 atoms, 6 bands): from 4 s (42 irreducible k-points) to 6 s (600 irreducible k-points) on 4 vCPUs (Intel Xeon), summing to 20 s.", "Together these used 54 vCPU-minutes."]}}